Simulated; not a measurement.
{"material": "P2₁/c La₂Si₂O₇(011) on Fm-3m NiSi₂(110)", "what": "A dielectric film's permittivity, and the inverse capacitance of its ideal interface, calculated in r²SCAN+rVV10", "check_against_measurements": "The interface capacitance from this method failed its check against measurements, so it is only an ideal, abrupt interface's and shouldn't be taken for a real device's. On six measured capacitors it did worse than guessing, being about 60 m²/F too low for two of amorphous Al₂O₃, for which sapphire stood in, and from 7 too low to 9 too high for the others. The permittivities were far better than guessing, but also missed the bars that were set beforehand: the static one through a few crystals with soft modes, and the electronic one narrowly.", "cell": {"method": "Both lattices are from r²SCAN+rVV10 in VASP, and the electrode is strained to fit the film. This is the pair's smallest fit, whose faces needn't be those that would grow. The learned potential PET-MAD, with D3's dispersion, relaxed 32 placings and chose the endings and how the two lie. r²SCAN+rVV10 in our DFT code then relaxed the stack to 0.01 eV/Å, within any symmetry that it nearly had, and with the electrode's last 3 Å held where that potential left it. The DFT runs have no spin. It wasn't searched for unstable modes, and nothing tests whether the two would react.", "film": {"bulk_lattice_lengths_A": [5.424, 8.746, 14.177], "atoms": 132, "thickness_between_outer_atoms_A": 21.9, "plane_at_the_interface_before_relaxing": "2 La"}, "electrode": {"bulk_lattice_lengths_A": [5.375, 5.375, 5.375], "atoms": 60, "thickness_between_outer_atoms_A": 7.7, "plane_at_the_interface_before_relaxing": "4 Ni and 8 Si", "strain_in_the_plane": "+3.9% and +0.9%"}, "shortest_distance_across": "1.69 Å, from the electrode's Si to the film's O"}, "definitions": "The permittivity is along the film's normal. For a film of thickness t, 1/C per area is t/(ε ε₀) plus this one interface's inverse capacitance, and a capacitor's other interface adds its own. t counts from where the film would begin if all its atoms had the density of its middle, and each Å by which that plane is moved into the film adds 11.29/ε m²/F. A negative value only means that the film acts thinner than t. The added oxide thickness is the same quantity in Å of SiO₂. The electrode's imperfect screening is included. A small part of that, the Fermi level's rise within its bands, was worked out from its levels outside the program. Here t counts from 2.03 Å above the electrode's highest atom. Our DFT code's own output counts t from the input's dielectric_boundary, midway between the two sides, and lacks that small part, so it prints another value.", "with_relaxed_ions": {"method": "r²SCAN+rVV10, on 5×2 k-points with 0.15 eV of Gaussian smearing. A charged sheet over the film draws in 3×10¹² electrons per cm², and the values come from a straight line through the potential's change in the film. The ions relax in its field, at 0 K, with the film free along its normal and in shear but clamped in its plane. In a first attempt the gate moved an atom by 0.46 Å, so the stack was relaxed more tightly beforehand. That moved atoms up to 0.02 Å from the structure below, and for these values t counts from 2.05 Å above the highest atom under the film.", "program": "Our DFT code (PAW, 500 eV)", "known_error": "The permittivity was a median of 4% from measurements at room temperature, on 39 crystals, but four of the five measured above 30 came out 18 to 110% too high. The inverse capacitance failed its check, and in trials on about 40 stacks a thicker film, a tighter relaxation or an electrode's finer k-mesh moved it by up to 0.8 m²/F, but for one that then fell into another structure.", "warnings": ["Some of these results are doubtful; see the notes after them."], "why_null": "The gate moved an atom by 0.46 Å, which is no longer a linear response. The atoms fell into another structure under the gate. The inverse capacitance's own estimated error is 1.7 m²/F.", "errors_from_the_lines_bend_and_any_leak_alone": {"permittivity": 2.0, "inverse_capacitance_m2_per_F": 2.0}, "static_permittivity": null, "inverse_interface_capacitance_m2_per_F": null, "added_oxide_thickness_A": null, "notes_on_the_results": {"warnings": ["The gate stack's results may be far off because the ions fell into a different structure. Prepare the slab with .relax(escape_saddle=True).", "The gate stack's results may be inaccurate because the permittivity varies by 14.7% near the middle of the film. Use a thicker film of one material."]}}, "with_frozen_ions": {"method": "r²SCAN+rVV10, on 5×2 k-points with 0.15 eV of Gaussian smearing. A charged sheet over the film draws in 3×10¹² electrons per cm², and the values come from a straight line through the potential's change in the film. The ions are frozen.", "program": "Our DFT code (PAW, 500 eV)", "known_error": "The permittivity was 5% too high on average, against 36 measured crystals. This inverse capacitance wasn't compared with measurements. A k-mesh twice as fine moved it by up to 0.3 m²/F on ten electrodes. VASP repeated it within 0.5 on five of the six stacks that had a value in both codes.", "warnings": ["Some of these results are doubtful; see the notes after them."], "why_null": "The inverse capacitance's own estimated error is 1.2 m²/F.", "errors_from_the_lines_bend_and_any_leak_alone": {"permittivity": 0.1, "inverse_capacitance_m2_per_F": 1.0}, "electronic_permittivity": 3.26, "inverse_interface_capacitance_m2_per_F": null, "added_oxide_thickness_A": null, "notes_on_the_results": {"warnings": ["The gate stack's results may be inaccurate because the permittivity varies by 3.1% near the middle of the film. Use a thicker film of one material."]}}, "bulk_crystal": {"method": "The dielectric response of the film's bulk crystal in r²SCAN+rVV10, along the film's normal, at 0 K and in a fixed cell", "program": "our DFT code", "known_error": "Against measurements, the electronic value was 5% too high on average (41 crystals). The static one was a median of 5% off (43), but up to 60% too high where a mode is soft, and over three times too high in rutile.", "warnings": ["Some of these results are doubtful; see the notes after them."], "pressure_at_this_lattice_GPa": -0.1, "static_permittivity": 11.3, "electronic_permittivity": 3.26, "notes_on_the_results": {"warnings": ["The static dielectric tensor may be off by 0.1% because a polar mode is soft. Rerun with .accuracy('high') and without any SCF tolerance, then compare the two tensors."]}}, "structure": {"about": "As relaxed above. The first 132 atoms are the film's.", "cell_in_the_plane_A": [[5.424, 0.0], [-0.094, 15.782]], "symbols": "La La O O O O O La O Si O O Si O Si Si O O O La O O O O La O O O Si Si O Si O O Si O La O O O O O La La La La O O O O O La O Si O O Si O Si Si O O O La O O O O La O O O Si Si O Si O O Si O La O O O O O La La La La O O O O O La O Si O O Si O Si Si O O O La O O O O La O O O Si Si O Si O O Si O La O O O O O La La Ni Si Si Ni Si Si Ni Si Si Ni Si Si Ni Si Si Ni Si Si Ni Si Si Ni Si Si Ni Si Si Ni Si Si Ni Si Si Ni Si Si Ni Si Si Ni Si Si Ni Si Si Ni Si Si Ni Si Si Ni Si Si Ni Si Si Ni Si Si", "positions_A": "4.30 8.70 37.21; 4.35 2.65 37.04; 2.72 10.35 37.04; 0.07 10.65 36.81; 1.34 2.40 36.98; 4.08 0.64 36.41; 0.67 7.47 36.70; 4.01 12.53 36.01; 2.94 4.21 35.93; 1.48 10.55 35.99; 3.16 7.46 35.69; 0.16 4.32 35.84; 1.52 3.45 35.75; 5.35 14.39 35.32; 1.57 7.70 35.36; 4.12 15.43 35.15; 1.83 11.91 35.22; 2.85 14.41 35.01; 1.38 9.28 34.97; 4.24 5.61 34.37; 1.52 2.78 34.24; 1.09 6.79 34.12; 4.63 12.04 33.96; 4.34 0.57 33.80; 1.34 13.47 33.42; 4.01 9.76 32.84; 2.76 4.66 32.74; 3.91 7.10 32.50; 1.55 3.56 32.81; 4.19 11.36 32.57; 0.18 4.42 32.52; 4.23 0.08 32.26; -0.08 14.80 31.90; 2.84 12.02 31.94; 4.06 8.53 31.79; 2.76 15.06 31.89; 1.44 6.61 31.77; -0.03 11.69 31.54; 1.89 2.58 31.59; 4.48 1.31 31.26; 5.42 8.52 30.88; 2.79 8.60 30.75; 4.08 3.60 30.64; 1.39 0.67 30.45; 4.09 13.44 30.18; 1.39 10.53 29.96; 2.69 5.51 29.82; 0.11 5.65 29.67; 1.02 12.83 29.31; 3.62 11.46 29.12; 0.10 2.44 29.08; 4.05 7.51 28.83; 2.61 14.90 28.74; 1.45 5.59 28.74; 2.70 2.20 28.78; 0.02 15.10 28.65; 1.26 14.07 28.32; 5.34 9.69 28.12; 1.33 2.75 28.07; 3.98 10.54 27.85; 1.68 6.97 27.95; 2.74 9.49 27.78; 1.45 4.33 27.72; 4.13 0.78 27.27; 1.29 13.60 26.77; 1.00 1.87 26.77; 4.51 7.42 26.61; 4.11 11.43 26.49; 1.31 8.52 26.07; 4.02 4.99 25.64; 2.75 -0.23 25.52; 3.78 2.33 25.46; 1.41 14.51 25.43; 4.15 6.58 25.29; 0.05 15.38 25.21; 4.11 10.99 24.93; 5.35 9.96 24.58; 2.78 7.14 24.61; 4.01 3.70 24.65; 2.75 10.19 24.51; 1.42 1.77 24.53; 5.39 6.89 24.30; 1.73 13.62 24.12; 4.37 12.25 23.95; 5.35 3.63 23.73; 2.75 3.76 23.59; 4.02 14.56 23.37; 1.28 11.63 23.05; 4.07 8.60 22.84; 1.36 5.66 22.76; 2.68 0.64 22.61; 0.07 0.74 22.48; 0.95 7.93 21.95; 3.60 6.52 22.01; -0.08 13.35 21.65; 4.01 2.64 21.64; 2.60 9.97 21.38; 1.41 0.74 21.56; 2.47 13.01 21.21; 0.01 10.25 21.31; 1.23 9.18 20.97; 5.30 4.79 20.91; 1.13 13.73 20.63; 3.94 5.68 20.69; 1.60 2.19 20.89; 2.74 4.58 20.63; 1.35 15.34 20.47; 4.05 11.66 19.83; 1.18 8.72 19.41; 0.67 13.16 19.19; 4.46 2.06 19.44; 4.00 6.64 19.38; 1.18 3.67 18.99; 3.57 0.11 17.63; 2.47 10.81 18.34; 3.58 13.23 17.48; 1.27 9.73 18.13; 4.05 1.71 17.95; -0.02 10.74 18.01; 3.88 5.99 17.86; 5.13 4.97 17.73; 2.68 2.43 17.47; 4.06 14.59 16.83; 2.41 5.35 17.75; 1.27 12.50 17.12; -0.10 1.99 17.00; 1.43 8.89 16.78; 4.12 7.09 16.71; 0.22 14.72 16.56; 3.18 14.74 15.35; 1.04 6.76 16.52; 1.60 0.94 16.10; 4.84 0.92 6.12; 0.80 2.89 6.00; 3.42 2.88 6.00; 2.11 2.87 8.00; 3.44 0.91 7.87; 0.81 0.90 7.87; 4.84 0.89 9.78; 0.72 2.88 9.79; 3.50 2.88 9.80; 2.10 2.91 11.61; 3.43 0.96 11.69; 0.82 0.92 11.67; 4.84 0.95 13.41; 0.74 2.94 13.58; 3.44 2.88 13.61; 4.81 4.86 6.12; 0.77 6.84 6.00; 3.40 6.83 6.00; 2.09 6.82 8.00; 3.42 4.85 7.87; 0.79 4.84 7.87; 4.81 4.85 9.78; 0.69 6.83 9.78; 3.49 6.82 9.79; 2.09 6.83 11.58; 3.40 4.87 11.68; 0.77 4.85 11.67; 4.78 4.87 13.44; 0.70 6.82 13.42; 3.39 6.82 13.59; 4.79 8.81 6.12; 0.75 10.78 6.00; 3.38 10.78 6.00; 2.07 10.76 8.00; 3.39 8.80 7.87; 0.76 8.79 7.87; 4.79 8.80 9.79; 0.67 10.77 9.80; 3.46 10.76 9.80; 2.07 10.74 11.61; 3.39 8.79 11.71; 0.75 8.80 11.70; 4.77 8.79 13.48; 0.75 10.75 13.63; 3.39 10.75 13.63; 4.76 12.75 6.12; 0.73 14.73 6.00; 3.35 14.72 6.00; 2.04 14.71 8.00; 3.37 12.74 7.87; 0.74 12.73 7.87; 4.77 12.75 9.80; 0.68 14.71 9.85; 3.42 14.71 9.86; 2.08 14.70 11.80; 3.37 12.68 11.73; 0.76 12.69 11.70; 4.79 12.68 13.45; 0.53 14.72 13.51; 3.55 14.68 13.70"}, "run_times": ["structure search with the learned potential PET-MAD and D3 (192 atoms): 906 s on 16 vCPUs (AMD EPYC).", "r²SCAN+rVV10 relaxation of the stack in our DFT code (192 atoms): 1,108 s on 32 vCPUs (AMD EPYC).", "r²SCAN+rVV10 gating of the stack with frozen ions in our DFT code (192 atoms): 756 s on 32 vCPUs (AMD EPYC).", "r²SCAN+rVV10 gating of the stack with relaxed ions in our DFT code, 2 runs (192 atoms): 3,014 to 5,550 s each on 60 vCPUs (AMD EPYC, Intel Xeon).", "r²SCAN+rVV10 dielectric response of the bulk crystal in our DFT code (44 atoms): 197 s on 32 vCPUs (AMD EPYC)."]}